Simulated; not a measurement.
{"formula": "LiZnPO4", "space_group": "R3", "property": "orbital make-up of the electronic states", "method": {"name": "r²SCAN, with Löwdin's projections of the states", "program": "our DFT code", "known_error": "In our tests on 61 crystals, our DFT code and VASP agreed within 0.05 eV on a centre and 1 point on a share nine times in ten, but another choice of orbitals often changes a share by 10 to 60% of itself, and typically moves a centre by 0.1 eV, or by 0.3 for an early metal's d and 0.7 for a metal's p."}, "notes": ["Our DFT code projects the states on free atoms' orbitals, made orthogonal by Löwdin's method, and our own script averages over energy, so counts and shares are approximate.", "A shell's centre is the mean energy of the middle 80% of its filled states, over all its element's atoms, and its marks are the means around their 10% and 90% points. Its count includes its share of the bonds, so a formally empty shell has one too.", "What a shell has below the lowest energy that is counted, as in the 2s bands of N, O and F, is left out, so its count can be short.", "In our tests against measurement (in arXiv:1505.05245 and arXiv:2007.11150), r²SCAN put the d states of Zn and Cd 1.6 to 3.2 eV too high.", "Energies are from the valence-band top, and states are counted down to −12 eV, or −17 for Zn 3d. A shell may have gaps between its marks, so its centre is a mean and needn't be a level. Weight in a distant band can pull a mark far out, and the centre too.", "The shares of the highest filled and the lowest empty state are means over any states that are degenerate with them. Those within 0.3 eV can differ, since a flatter band nearby can outweigh that state.", "The remaining notes are on the crystal's structure and ground state.", "The gap in r²SCAN is typically 20 to 30% too narrow, by our tests."], "caution": "Some of these results are doubtful; see the notes after them.", "values": {"filled_shells": {"Zn 3d": {"electrons_per_atom": 9.9, "centre_eV": -3.84, "lower_mark_eV": -5.4, "upper_mark_eV": -1.7}, "P 3p": {"electrons_per_atom": 1.0, "centre_eV": -5.03, "lower_mark_eV": -6.1, "upper_mark_eV": -2.4}, "O 2p": {"electrons_per_atom": 5.2, "centre_eV": -2.76, "lower_mark_eV": -6.3, "upper_mark_eV": -0.3}}, "shares_within_0.3_eV_of_the_valence_band_top_percent": {"O 2p": 91, "Zn 3d": 8, "the rest": 1}, "shares_within_0.3_eV_of_the_conduction_band_bottom_percent": {"O 2p": 6, "the rest": 94}, "shares_of_the_highest_filled_state_percent": {"O 2p": 91, "Zn 3d": 8, "the rest": 1}, "shares_of_the_lowest_empty_state_percent": {"O 2p": 4, "the rest": 96}}, "structure": {"cell": {"a": 13.653, "c": 9.088}, "sites": [["Li", "9b", 0.0131, 0.2062, 0], ["Li", "9b", 0.1412, 0.6874, 0.1639], ["Zn", "9b", 0.0194, 0.2131, 0.3324], ["Zn", "9b", 0.1393, 0.6814, 0.4968], ["P", "9b", 0.0124, 0.2103, 0.6667], ["P", "9b", 0.1365, 0.6799, 0.8316], ["O", "9b", 0.006, 0.3197, 0.6659], ["O", "9b", 0.0186, 0.6688, 0.834], ["O", "9b", 0.0716, 0.2035, 0.8069], ["O", "9b", 0.0765, 0.2061, 0.5285], ["O", "9b", 0.1066, 0.214, 0.1644], ["O", "9b", 0.2012, 0.741, 0.6908], ["O", "9b", 0.2043, 0.7445, 0.9692], ["O", "9b", 0.2183, 0.1097, 0.6646]], "relaxed_in": "r²SCAN", "starting_structure": "a measured one from the Crystallography Open Database"}, "ground_state": {"method": "r²SCAN", "program": "our DFT code", "energy_above_hull_meV_per_atom": 0, "magnetic_order": "none"}, "notes_on_the_results": {"notes": ["The rest of the states lies in shells that aren't named, such as most elements' outer s, or in no orbital, as between the atoms. At the conduction-band bottom it is so large that the named shells are a poor description. Most metals' empty p shells aren't projected on, so their neighbours' counts and shares take in part of that weight."]}, "run_times": {"this_property": ["Our DFT code, r²SCAN single point with density of states (42 atoms, 4×4×4 k-mesh, 8×8×8 k-mesh for the density of states): 2.6 min on 16 vCPUs (AMD EPYC)."]}}